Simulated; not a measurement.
{"property": "hyperfine couplings of a paramagnetic defect, as ESR and ENDOR would see them", "host": "β-Si₃N₄", "formula": "Si3N4", "defect": "B on a site of Si next to a vacancy of N", "symbol": "B_Si–v_N", "charge": -1, "spin_S": "1/2", "lies_on": "site 1 of N's 2 kinds (3 Si at a mean 1.73 Å in the crystal)", "method": "Every coupling is calculated by DFT, and not measured, in the plane-wave PAW program VASP 6.6.1 (a patched build), with the tensors as in Szász, Hornos, Marsman and Gali (Phys. Rev. B 88, 075202). Each is under its method's name: the screened hybrid HSE06; DD-PBE0, an unscreened hybrid with a share of 1/ε∞ = 0.248 of exact exchange (with ε∞ from r²SCAN in our DFT code); the meta-GGA r²SCAN; or the GGA PBEsol. With less exact exchange a trapped carrier tends to spread further. The cell has 168 sites, on r²SCAN's lattice from our DFT code, with the Γ point alone, a cutoff of 400 eV and the PAW files B, N and Si_GW. The starting structure and the spin came from an earlier search over sites, shapes and spins, in r²SCAN and HSE06 in our DFT code. HSE06 relaxed it at that spin, aiming at forces under 0.05 eV/Å. Each method was then made self-consistent at that one structure and spin, from HSE06's orbitals. The contact term includes VASP's perturbative term for the core's polarisation at B and N, which VASP finds with a GGA's potential in every method. It leaves out the frozen core's polarisation at Si. The calculation is scalar-relativistic, with no spin–orbit coupling, and so has no g shift and no orbital term. It has no vibrations either. Nuclear spins, moments and abundances are from EasySpin's table, after Stone (IAEA INDC(NDS)-0658 and 0650).", "lab_check": "For nuclei other than transition-metal guests' own, the method passed its check against 73 measured couplings of 45 centres: HSE06's median error in a coupling's size was 7%, with 65 within 30%. DD-PBE0's was 7%, r²SCAN's 10% and PBEsol's 19%. HSE06's median error in 16 measured quadrupole couplings' sizes was 8%, and 58 of 71 centres had the point group of their source's model. Signs weren't checked, and many of the measured values were read from abstracts or from others' tables. Another 8 measured centres have no finished calculation.", "known_error": "In tests in HSE06 on a few centres, the largest coupling of the atom with the most spin changed by up to 7% in a cell twice as large (5 centres, in SiC, AlN, Si₃N₄ and HfO₂), by up to 3% with a higher cutoff and finer grids (9 centres), and by under 1% when relaxed further (10). In the first two of those tests, weaker couplings changed by up to 11% and 6%. All of those were at the Γ point. For five more centres in smaller cells of InGaZnO₄, In₂O₃ and ZnO, three of them at a mean-value point, the higher cutoff and finer grids changed none by over 4%. In narrower gaps the spin reaches further, and the errors are larger: for Se⁺ in Si, in PBEsol, 512 sites on a mesh changed the nearest Si's coupling by about 20%, and a weaker one by over a factor of two. Each PAW file was tested on a few small radicals or free ions, against all-electron X2C in PySCF in the same functional, with the coupling's operator by our own code. Each isotope below has VASP's error in a for the worst test with s-like spin, and for the worst with pure p or d spin, whose a comes from polarisation alone, where there was such a test. Those errors are percentages of the all-electron HSE06 value, and a positive one lies on the side away from zero. With p or d spin, much of r²SCAN's and PBEsol's difference from HSE06 in a is this error in the core's treatment, so b and the atoms' spins compare the functionals more fairly. The field gradients weren't tested in that way. Quadrupole couplings of B, Zn, Ga, Ge and In may be somewhat off. Searching 61 defects again, with three times the random moves, found a lower state at 7 of their 183 stable charges (4%).", "definitions": "Couplings are for H = S·A·I, with the state's whole spin S, and include the sign of the isotope's magnetic moment. The isotropic part a is the contact term. The axial part b is half of the dipolar principal value of largest size, so an axial tensor has a + 2b along its axis and a − b across it. At g = 2, 28.0 MHz splits a line by 1 mT. Vzz is the electric field gradient's principal value of largest size, and η is |Vxx − Vyy|/|Vzz|. In the methods other than HSE06, b and Vzz are from the principal values whose axes lie nearest to HSE06's. An atom's spin is the net spin, in electrons, of all the space that is nearer to it than to any other atom, so a vacancy's is shared among its neighbours. The parts by angular momentum are those within its PAW sphere, which misses much of a diffuse orbital and can take in some of a neighbour's. Places are in Å from the defect's middle. They and the axes are in the Cartesian frame of the primitive cell below. A small v is a vacancy.", "notes": ["In the search this charge was never the lowest, at any Fermi level in the gap, so it would be seen only out of equilibrium, as after light or irradiation."], "structure_in_HSE06": {"in_words": "One B lies 0.60 Å from a 4-fold site of Si, with 3 N at 1.47 to 1.50 Å. A 3-fold site of N is empty, 2.33 Å from the B.", "atoms_as_element_x_y_z_spin": ["B -0.10 -1.16 0.00 0.01", "N 1.37 -1.30 0.00 0.01", "N -0.82 -1.18 -1.32 0.01", "N -0.82 -1.18 1.31 0.01", "Si -1.12 2.05 0.00 0.34", "Si 1.57 1.83 0.00 0.27"]}, "spin_on_all_atoms_by_element": {"HSE06": {"B": 0.01, "N": 0.28, "Si": 0.7}, "DD-PBE0": {"B": 0.01, "N": 0.28, "Si": 0.7}, "r²SCAN": {"B": 0.01, "N": 0.28, "Si": 0.71}, "PBEsol": {"B": 0.01, "N": 0.3, "Si": 0.69}}, "isotopes": {"¹¹B": {"I": "3/2", "γ/2π_MHz/T": 13.663, "Q_barn": 0.04059, "natural_abundance_percent": 80.1, "tests_on_radicals": {"with s-like spin": {"all_electron_a_in_HSE06_MHz": 375, "VASP's_error_percent": {"HSE06": 1, "r²SCAN": 2, "PBEsol": 4}}, "with pure p spin": {"all_electron_a_in_HSE06_MHz": -22.0, "VASP's_error_percent": {"HSE06": 99, "r²SCAN": -81, "PBEsol": 5}}, "VASP's_error_in_b_in_HSE06_percent": 2}}, "²⁹Si": {"I": "1/2", "γ/2π_MHz/T": -8.465, "natural_abundance_percent": 4.6832, "tests_on_radicals": {"with s-like spin": {"all_electron_a_in_HSE06_MHz": -416, "VASP's_error_percent": {"HSE06": 1, "r²SCAN": -5, "PBEsol": 2}}, "with pure p spin": {"all_electron_a_in_HSE06_MHz": -145, "VASP's_error_percent": {"HSE06": 3, "r²SCAN": -15, "PBEsol": 8}}, "VASP's_error_in_b_in_HSE06_percent": -1}}, "¹⁴N": {"I": "1", "γ/2π_MHz/T": 3.078, "Q_barn": 0.02044, "natural_abundance_percent": 99.632, "tests_on_radicals": {"with s-like spin": {"all_electron_a_in_HSE06_MHz": 127, "VASP's_error_percent": {"HSE06": 2, "r²SCAN": 13, "PBEsol": 5}}, "with pure p spin": {"all_electron_a_in_HSE06_MHz": 26.2, "VASP's_error_percent": {"HSE06": 6, "r²SCAN": 67, "PBEsol": 22}}, "VASP's_error_in_b_in_HSE06_percent": 3}}}, "about_the_shells": "No symmetry was imposed on the runs. The approximate point group has those of the crystal's operations that keep the nearby atoms within 0.07 Å (0.2 Å in a flexible network, if its bonds match), and the main spins and their couplings within 15%, in HSE06 or on a mesh if one was run. Spins and tensors are averaged over it, since the supercell and its k-point often have less symmetry than the defect. Where they split like nuclei by more than that, the group found is too low. A shell is the nuclei of one element that lie about as far from the defect's middle and whose principal values match within about 5% of the largest, by symmetry or by chance. Its values are their mean, and its place, neighbours and axis are those of one of them. Only the defect's own atoms, those with the most spin and the most strongly coupled are given, and none that lies nearly as close to the defect's image in the next cell. The values are for one frozen structure, whose spin can be gathered on fewer atoms than ESR finds. A real centre that hops or tunnels between like distortions shows their average, and one on another of the host's sites may differ.", "approximate_point_group": "Cs", "shells": [{"nucleus": "¹¹B", "count": 1, "role": "the defect's own", "place_Å": "-0.10 -1.16 0.00", "from_the_nearest_atom_with_the_most_spin_Å": 3.37, "neighbours": "3 N at 1.47 to 1.50 Å", "spin_on_each_atom": {"HSE06": 0.011, "DD-PBE0": 0.011, "r²SCAN": 0.01, "PBEsol": 0.013}, "spin_in_its_sphere_in_HSE06": {"p": 0.001}, "isotropic_a_MHz": {"HSE06": 0.16, "DD-PBE0": 0.16, "r²SCAN": 0.65, "PBEsol": 0.76}, "core's_part_of_a_in_HSE06_MHz": -0.18, "axial_b_MHz": {"HSE06": 0.77, "DD-PBE0": 0.76, "r²SCAN": 0.76, "PBEsol": 0.92}, "principal_values_in_HSE06_MHz": [1.7, -0.88, -0.33], "axis_of_b_in_HSE06": "-0.03 1.00 0.00", "quadrupole_coupling_eQVzz/h_MHz": {"HSE06": 3.38, "DD-PBE0": 3.39, "r²SCAN": 3.36, "PBEsol": 3.04}, "η_in_HSE06": 0.02}, {"nucleus": "²⁹Si", "count": 2, "role": "the one with the most spin in HSE06", "place_Å": "-1.12 2.05 0.00", "neighbours": "3 N at 1.81 to 1.83 Å", "spin_on_each_atom": {"HSE06": 0.302, "DD-PBE0": 0.302, "r²SCAN": 0.303, "PBEsol": 0.276}, "spin_in_its_sphere_in_HSE06": {"s": 0.101, "p": 0.079, "d": 0.002}, "isotropic_a_MHz": {"HSE06": -970, "DD-PBE0": -973, "r²SCAN": -977, "PBEsol": -874}, "axial_b_MHz": {"HSE06": -29.0, "DD-PBE0": -29.1, "r²SCAN": -29.3, "PBEsol": -24.1}, "principal_values_in_HSE06_MHz": [-1028, -945, -937], "axis_of_b_in_HSE06": "-0.35 0.93 0.00"}, {"nucleus": "¹⁴N", "count": 1, "place_Å": "-2.76 1.23 0.00", "from_the_nearest_atom_with_the_most_spin_Å": 1.83, "neighbours": "3 Si at 1.70 to 1.83 Å", "spin_on_each_atom": {"HSE06": 0.088, "DD-PBE0": 0.089, "r²SCAN": 0.088, "PBEsol": 0.083}, "spin_in_its_sphere_in_HSE06": {"s": 0.018, "p": 0.042}, "isotropic_a_MHz": {"HSE06": 57.7, "DD-PBE0": 57.8, "r²SCAN": 60.1, "PBEsol": 54.1}, "core's_part_of_a_in_HSE06_MHz": -2.18, "axial_b_MHz": {"HSE06": 3.25, "DD-PBE0": 3.28, "r²SCAN": 3.32, "PBEsol": 2.85}, "principal_values_in_HSE06_MHz": [64.2, 54.7, 54.3], "axis_of_b_in_HSE06": "0.98 -0.20 0.00", "quadrupole_coupling_eQVzz/h_MHz": {"HSE06": -2.32, "DD-PBE0": -2.33, "r²SCAN": -2.24, "PBEsol": -2.17}, "η_in_HSE06": 0.05}, {"nucleus": "¹⁴N", "count": 2, "place_Å": "2.54 1.40 1.45", "from_the_nearest_atom_with_the_most_spin_Å": 1.8, "neighbours": "3 Si at 1.71 to 1.80 Å", "spin_on_each_atom": {"HSE06": 0.035, "DD-PBE0": 0.035, "r²SCAN": 0.034, "PBEsol": 0.033}, "spin_in_its_sphere_in_HSE06": {"s": 0.007, "p": 0.015}, "isotropic_a_MHz": {"HSE06": 22.8, "DD-PBE0": 22.8, "r²SCAN": 24.2, "PBEsol": 22.2}, "core's_part_of_a_in_HSE06_MHz": -0.79, "axial_b_MHz": {"HSE06": 1.37, "DD-PBE0": 1.38, "r²SCAN": 1.34, "PBEsol": 1.22}, "principal_values_in_HSE06_MHz": [25.5, 21.6, 21.3], "axis_of_b_in_HSE06": "0.81 0.11 0.58", "quadrupole_coupling_eQVzz/h_MHz": {"HSE06": -2.25, "DD-PBE0": -2.25, "r²SCAN": -2.18, "PBEsol": -2.1}, "η_in_HSE06": 0.13}, {"nucleus": "¹⁴N", "count": 1, "place_Å": "1.60 3.62 0.00", "from_the_nearest_atom_with_the_most_spin_Å": 1.78, "neighbours": "3 Si at 1.71 to 1.78 Å", "spin_on_each_atom": {"HSE06": 0.024, "DD-PBE0": 0.024, "r²SCAN": 0.022, "PBEsol": 0.026}, "spin_in_its_sphere_in_HSE06": {"s": 0.005, "p": 0.012}, "isotropic_a_MHz": {"HSE06": 17.1, "DD-PBE0": 17.1, "r²SCAN": 16.5, "PBEsol": 18.2}, "core's_part_of_a_in_HSE06_MHz": -0.61, "axial_b_MHz": {"HSE06": 1.03, "DD-PBE0": 1.04, "r²SCAN": 0.96, "PBEsol": 1.08}, "principal_values_in_HSE06_MHz": [19.2, 16.2, 16.0], "axis_of_b_in_HSE06": "0.59 0.81 0.00", "quadrupole_coupling_eQVzz/h_MHz": {"HSE06": -2.32, "DD-PBE0": -2.33, "r²SCAN": -2.24, "PBEsol": -2.16}, "η_in_HSE06": 0.18}, {"nucleus": "¹⁴N", "count": 2, "place_Å": "-1.28 3.14 1.44", "from_the_nearest_atom_with_the_most_spin_Å": 1.81, "neighbours": "3 Si at 1.71 to 1.81 Å", "spin_on_each_atom": {"HSE06": 0.013, "DD-PBE0": 0.013, "r²SCAN": 0.012, "PBEsol": 0.015}, "spin_in_its_sphere_in_HSE06": {"s": 0.003, "p": 0.004}, "isotropic_a_MHz": {"HSE06": 9.18, "DD-PBE0": 9.16, "r²SCAN": 9.33, "PBEsol": 10.1}, "core's_part_of_a_in_HSE06_MHz": -0.1, "axial_b_MHz": {"HSE06": 0.58, "DD-PBE0": 0.58, "r²SCAN": 0.55, "PBEsol": 0.55}, "principal_values_in_HSE06_MHz": [10.3, 8.74, 8.46], "axis_of_b_in_HSE06": "-0.10 0.88 0.47", "quadrupole_coupling_eQVzz/h_MHz": {"HSE06": -2.29, "DD-PBE0": -2.29, "r²SCAN": -2.23, "PBEsol": -2.13}, "η_in_HSE06": 0.15}, {"nucleus": "¹⁴N", "count": 2, "place_Å": "-5.11 1.38 1.47", "from_the_nearest_atom_with_the_most_spin_Å": 4.3, "neighbours": "3 Si at 1.73 to 1.74 Å", "spin_on_each_atom": {"HSE06": 0.006, "DD-PBE0": 0.005, "r²SCAN": 0.006, "PBEsol": 0.007}, "spin_in_its_sphere_in_HSE06": {"s": 0.001, "p": 0.002}, "isotropic_a_MHz": {"HSE06": 4.11, "DD-PBE0": 4.07, "r²SCAN": 4.64, "PBEsol": 5.04}, "core's_part_of_a_in_HSE06_MHz": -0.02, "axial_b_MHz": {"HSE06": 0.18, "DD-PBE0": 0.18, "r²SCAN": 0.19, "PBEsol": 0.18}, "principal_values_in_HSE06_MHz": [4.47, 3.96, 3.89], "axis_of_b_in_HSE06": "0.84 -0.12 -0.52", "quadrupole_coupling_eQVzz/h_MHz": {"HSE06": -2.34, "DD-PBE0": -2.35, "r²SCAN": -2.27, "PBEsol": -2.18}, "η_in_HSE06": 0.14}, {"nucleus": "¹⁴N", "count": 2, "place_Å": "4.93 1.17 -2.91", "from_the_nearest_atom_with_the_most_spin_Å": 4.49, "neighbours": "3 Si at 1.73 to 1.74 Å", "spin_on_each_atom": {"HSE06": 0.005, "DD-PBE0": 0.005, "r²SCAN": 0.005, "PBEsol": 0.006}, "spin_in_its_sphere_in_HSE06": {"s": 0.001, "p": 0.002}, "isotropic_a_MHz": {"HSE06": 3.01, "DD-PBE0": 2.96, "r²SCAN": 3.54, "PBEsol": 4.12}, "core's_part_of_a_in_HSE06_MHz": -0.1, "axial_b_MHz": {"HSE06": 0.19, "DD-PBE0": 0.19, "r²SCAN": 0.2, "PBEsol": 0.18}, "principal_values_in_HSE06_MHz": [3.38, 2.83, 2.81], "axis_of_b_in_HSE06": "0.76 -0.17 -0.62", "quadrupole_coupling_eQVzz/h_MHz": {"HSE06": -2.35, "DD-PBE0": -2.35, "r²SCAN": -2.28, "PBEsol": -2.18}, "η_in_HSE06": 0.08}], "agreement_between_methods": {"about": "Each is against HSE06. The overlap is 1 − Σ|s − s′|/Σ(|s| + |s′|) over all atoms, and is 1 where their spins are the same. The counts and the mean are over the shells above that have a principal value of 5 MHz or more in HSE06, and the mean is of the changes' sizes, in the principal value whose axis lies nearest to that of HSE06's largest. DD-PBE0 has nearly HSE06's share of exact exchange in this host, so their agreement is little test.", "DD-PBE0": {"overlap_of_the_atoms'_spins": 1.0, "shells_with_the_same_sign_of_a": "5 of 5", "same_strongest_shell": true, "mean_change_in_the_largest_principal_value_percent": 0}, "r²SCAN": {"overlap_of_the_atoms'_spins": 0.99, "shells_with_the_same_sign_of_a": "5 of 5", "same_strongest_shell": true, "mean_change_in_the_largest_principal_value_percent": 3}, "PBEsol": {"overlap_of_the_atoms'_spins": 0.94, "shells_with_the_same_sign_of_a": "5 of 5", "same_strongest_shell": true, "mean_change_in_the_largest_principal_value_percent": 7}}, "host_crystal": {"space_group": "P6_3/m", "primitive_cell_Å": ["0.0000 0.0000 -2.9061", "3.8027 -6.5865 0.0000", "-7.6055 0.0000 0.0000"], "supercell_matrix": [[0, 2, 1], [0, 1, -1], [-4, -1, 0]], "nearest_image_Å": 13.2}, "run_times": ["a rough start in PBEsol or PBEsol+U, an HSE06 relaxation, and the couplings in HSE06 and then in the three other methods, in VASP (167 atoms): 3,616 s on 16 vCPUs (AMD EPYC)."]}